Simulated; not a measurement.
{"formula": "GdYF6", "space_group": "P-6", "property": "Mössbauer parameters", "of": {"nucleus": "155Gd"}, "method": {"name": "r²SCAN", "program": "dft", "known_error": "In our tests its isomer shifts missed 17 measured ones by 0.02 mm/s on average, of a range of 0.7."}, "notes": ["The parameters are for atoms at rest. Velocities are for the γ ray of 86.5 keV. The coupling is eQVzz, for the ground level's tabulated quadrupole moment Q of +1270 mb (Stone, IAEA, INDC(NDS)-0833, 2021).", "The isomer shift is against a source in SmPd₃, from the density at the nucleus by a straight line that is fitted to the measured shifts of 17 sites. Thirteen of those sites are in closely related silicides, and none is in an oxide. In our tests on three metals, Vzz was 0.4 to 1.6 times the measured one.", "Spin–orbit coupling is left out, which can move the gradients at and beside Gd. In our tests it moved some heavy elements' by next to nothing, and Bi's in Bi₂Se₃ by over half.", "The gradients are those of the magnetic state, whose order, uneven filling of the orbitals or slight distortion can give a site a gradient or an asymmetry that the structure's symmetry forbids.", "The remaining notes are on the crystal's structure and ground state.", "The gap of a halide in r²SCAN is typically 25 to 35% too narrow, by our tests.", "r²SCAN can choose the wrong magnetic order, or give one to a crystal that really has none."], "caution": "The crystal's structure or ground state is in some doubt; see the notes after the results.", "structure": {"cell": {"a": 5.922, "c": 3.618}, "sites": [["Gd", "1a", 0, 0, 0], ["Y", "1d", "1/3", "2/3", 0.5], ["F", "3j", 0.0738, 0.4232, 0], ["F", "3k", 0.2621, 0.2523, 0.5]], "relaxed_in": "r²SCAN", "starting_structure": "a calculated one from the Open Quantum Materials Database"}, "values": {"sites": {"Gd": {"isomer_shift_mm_per_s": 0.62, "quadrupole_coupling_mm_per_s": -2.13, "Vzz_1e21_V_per_m2": -4.84, "asymmetry": 0, "Vzz_axis": "along c"}}}, "ground_state": {"method": "r²SCAN", "program": "dft", "energy_above_hull_meV_per_atom": 21, "magnetic_order": "ferromagnetic", "kind_of_order_is_decided_in_this_method": false}, "notes_on_the_results": {"notes": ["No hyperfine field is given, since in our tests at Eu and Gd its contact part was 3 to 8 times the whole measured field.", "The remaining notes are on the crystal's structure and ground state.", "The magnetic order is undecided, since the lowest states are too close to rank with confidence.", "The gap depends on the order: in r²SCAN and on the same k-points, another state, with opposed spins and no net moment, has a gap that is 0.18 eV wider."]}, "run_times": {"this_property": ["r²SCAN single point with electric field gradients (8 atoms, 490 k-points, spin-polarised): 79 s on 4 vCPUs (Intel Xeon)."]}}